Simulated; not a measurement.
{"formula": "CoSc7I12", "space_group": "R-3", "property": "surface energy and band edges", "of": {"face": "(1 0 -1 0)", "termination": "I, with I at 1.01 Å, I (out of ScI) at 1.72 Å, Sc (out of ScI) at 2.06 Å, I at 2.37 Å, Sc at 2.60 Å, I at 2.99 Å, I at 3.34 Å, Sc at 3.45 Å and CoSc at 4.00 Å beneath it as cut"}, "method": {"name": "r²SCAN+rVV10 on a slab, with HSE06 for the band edges that are marked so", "program": "dft", "known_error": "In our tests on ten faces, ionisation energies were on average 0.4 eV off in HSE06 and 0.8 in r²SCAN, and up to 1.1 and 1.7 too low (MgO), and seven faces' affinities 0.3 and 0.4 eV off on average, and up to 0.9 and 1.2; the surface energy is untested."}, "notes": ["The cut isn't flat, but goes round some atoms.", "The cut breaks 5.3 Sc–I (3.35 Å) bonds per nm², for the two new faces together.", "The slab is bare and stoichiometric. A learned potential (PET-OMat) chose its cut and starting positions, from which r²SCAN+rVV10 relaxed it, with its middle held. A reconstruction may have been missed.", "The values leave out spin–orbit coupling."], "caution": "Some of these results are doubtful; see the notes after them.", "structure": {"cell": {"a": 14.811, "c": 10.218}, "sites": [["Co", "3a", 0, 0, 0], ["Sc", "3b", 0, 0, 0.5], ["Sc", "18f", 0.0426, 0.1513, 0.8673], ["I", "18f", 0.0216, 0.5877, 0.6611], ["I", "18f", 0.0513, 0.1779, 0.3359]], "relaxed_in": "r²SCAN+rVV10", "starting_structure": "a calculated one from the Materials Project", "slab": {"atoms": 100, "thickness_A": 21.4, "surface_cell": {"a": 10.22, "b": 14.81, "gamma": 90.0}}}, "values": {"surface_energy_J_per_m2": 0.23, "ionisation_energy_eV": 4.5, "electron_affinity_eV": 4.18, "ionisation_energy_hse06_eV": 4.62, "electron_affinity_hse06_eV": 3.87, "gap_at_face_eV": 0.32, "tensile_surface_stress_averaged_over_directions_N_per_m": 0.0, "outer_atoms_move_out_from_slab_middle_A": {"I": -0.06}}, "ground_state": {"method": "r²SCAN+rVV10", "program": "dft", "energy_above_hull_meV_per_atom": 0, "magnetic_order": "none"}, "notes_on_the_results": {"notes": ["The band edges in HSE06 rest on its gap for the crystal, of 0.74 eV. If this gap lies between the filled and the empty d levels of Co, HSE06 may overstate it, since in pyrite it sets such levels over 1 eV farther apart than GW does (Zhang and Jiang, 2021, Front. Chem. 9, 747972).", "The remaining notes are on the crystal's structure and ground state.", "The ground state's band edges weren't searched for again with spin–orbit coupling, so its gap with that may be too wide.", "In r²SCAN+rVV10, a gap as narrow as this crystal's is often half the real one, or less."]}, "run_times": {"this_property": ["The learned potential PET-OMat, first guess at the structure, which DFT may not use (20 atoms): 8 s on 4 vCPUs (Intel Xeon).", "The learned potential PET-OMat, screening and relaxations of candidate slabs, 4 runs (at most 128 atoms): from 88 s (1 face) to 6.3 min (15 faces) on 16 vCPUs, summing to 11 min.", "r²SCAN+rVV10 relaxation in a fixed cell, 4 runs (cell with vacuum): from 52 s (40 atoms, 9 k-points, 4 steps) to 2.9 min (100 atoms, 6 k-points, 5 steps) on 16 vCPUs, summing to 7.1 min.", "r²SCAN+rVV10 single point, 16 runs: from 19 s (40 atoms, 4 k-points, cell with vacuum) to 7.2 min (120 atoms, 6 k-points, cell with vacuum) on 16 vCPUs, summing to 35 min.", "r²SCAN+rVV10 single point, 4 runs (120 atoms, 20 k-points, cell with vacuum): 9.8 to 20 min each on 32 vCPUs (Intel Xeon), summing to 56 min.", "r²SCAN+rVV10 single point with band energies, 2 runs (bands at 14 k-points, cell with vacuum): 2.0 min (60 atoms, 12 k-points) and 5.0 min (100 atoms, 6 k-points) on 16 vCPUs.", "r²SCAN+rVV10 single point with band energies, 2 runs (20 atoms, bands at 1 k-point): 16 s (3×3×3 k-mesh) and 19 s (28 k-points) on 4 vCPUs (AMD EPYC).", "HSE06 single point with band energies (20 atoms, 3×3×3 k-mesh, bands at 4 k-points): 53 s on 32 vCPUs (Intel Xeon).", "HSE06 single point (20 atoms, 3×3×3 k-mesh): 29 s on 32 vCPUs (AMD EPYC).", "HSE06 single point, 2 runs (4 k-points, cell with vacuum): 1.8 min (40 atoms) and 8.1 min (60 atoms) on 16 vCPUs (AMD EPYC).", "Together these used 49 vCPU-hours.", "These runs were for 6 cuts of its faces together."]}}